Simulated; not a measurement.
{"formula": "Y2MnO4(AsO4)", "space_group": "I-4m2", "property": "magnetic ground state among collinear orders", "method": {"name": "r²SCAN+U (U = 1.7 eV on Mn)", "program": "dft", "known_error": "On oxides and halides with a U in our tests, it told rightly whether a magnet has a net moment or is an antiferromagnet in 158 of 184, missed measured ordered moments by 0.3 μB on average, and gave an order to 10 of 11 that really have none. Its competing phases and elements may have used any of our builds. Put on one zero, their energies agreed within 0.13 meV per atom in nine of ten, but about one magnetic run in fifty ended in another state."}, "notes": ["The moments are spins alone, and a site's is that within a sphere whose radius is about 0.4 of its atom's shortest bond.", "A label such as O1 counts that element's sites, in the structure's order.", "In our tests on oxides, the gap in r²SCAN with a U missed measured ones by 0.5 eV on average, and was about as often too wide as too narrow."], "caution": "Some of these results are doubtful; see the notes after them.", "structure": {"cell": {"a": 7.086, "c": 6.256}, "sites": [["Y", "2a", 0, 0, 0], ["Y", "2c", 0, 0.5, 0.25], ["Mn", "2b", 0, 0, 0.5], ["As", "2d", 0, 0.5, 0.75], ["O", "8i", 0.1812, 0, 0.6748], ["O", "8i", 0.3189, 0, 0.0749]], "relaxed_in": "r²SCAN+U (U = 1.7 eV on Mn)", "starting_structure": "a calculated one, made by putting other elements into a structure from the Materials Project or the Crystallography Open Database and relaxing it with the learned potential PET-OMat"}, "values": {"magnetic_order": "antiferromagnetic", "kind_of_order_is_decided_in_this_method": true, "net_moment_μB_per_formula_unit": 0.0, "site_moments_μB": {"Mn": [1.53, -1.53], "O1": [0.03, -0.03]}, "list_of_orders": [{"order": "the ground state's order (spins opposed in half of the Mn–Mn pairs at 5.91 Å, all at 6.26 Å and half at 7.09 Å)", "energy_meV_per_magnetic_atom": -0.8}, {"order": "spins opposed in half of the Mn–Mn pairs at 5.91 Å, all at 6.26 Å and all at 7.09 Å", "energy_meV_per_magnetic_atom": -0.7}, {"order": "spins opposed in all of the Mn–Mn pairs at 5.91 Å, none at 6.26 Å and none at 7.09 Å", "energy_meV_per_magnetic_atom": -0.6}, {"order": "spins opposed in half of the Mn–Mn pairs at 5.91 Å, none at 6.26 Å and all at 7.09 Å", "energy_meV_per_magnetic_atom": -0.2}, {"order": "parallel spins", "energy_meV_per_magnetic_atom": 0}]}, "ground_state": {"method": "r²SCAN+U", "program": "dft", "energy_above_hull_meV_per_atom": 67}, "notes_on_the_results": {"notes": ["By their coarse meshes of k-points, the list's energies can be several meV off.", "The lowest orders that were compared lie within 1 meV per magnetic atom of each other, so in this method the crystal would order only below about 10 K, if at all, unless other pairs of spins couple more strongly.", "Spins are opposed in half of the Mn–Mn pairs at 5.91 Å and in all at 6.26 Å. The spins form alternating (101) layers, 4.7 Å apart.", "This is the lowest state found from six collinear starts. The list's distances and energies, per Mn, are from rougher runs with fewer k-points, on the structure relaxed from parallel spins. With the full k-points, and relaxed only where that promised a gain, this state lies 0.8 meV per Mn below parallel spins. Relaxing this order promised next to no gain, so its structure is the one to which the parallel start relaxed. The list leaves out the state without moments, which lies at +1561.", "The electrons with a U may settle in several states, and this is the lowest that a search found in this cell."]}}